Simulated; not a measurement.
{"formula": "PbI2", "space_group": "P-3m1", "property": "refractive index and optical absorption", "method": {"name": "r²SCAN with spin–orbit coupling, by independent particles, with the shift that would give HSE06's gap without the coupling, and without excitons, local fields or phonons", "program": "dft", "known_error": "In our tests it missed 15 measured gaps of compounds of Tl, Pb or Bi by 0.4 eV on average, mostly too low, and eight refractive indices were 4% too high."}, "notes": ["Each transition is smeared by 0.1 eV, which limits how well an onset is placed.", "Local fields would lower the index and the absorption most for light polarised perpendicular to its layers. In our tests on four layered semiconductors, that index less the one within the layers was 0.2 to 0.6 too high, so a large birefringence may be half the real one, and a small one many times too small or of the wrong sign.", "In our tests on five halides of Tl or Pb, HSE06's gap with the coupling was 0.4 to 1.0 eV narrower than the measured one.", "The remaining notes are on the crystal's structure and ground state.", "Without spin–orbit coupling, the gap in r²SCAN+rVV10 of a halide of Tl or Pb is typically about 10% too narrow.", "With spin–orbit coupling a gap in r²SCAN+rVV10 is usually too narrow, so it needn't be nearer the real one than the gap without."], "caution": "Some of these results are doubtful; see the notes after them.", "structure": {"cell": {"a": 4.56, "c": 7.053}, "sites": [["Pb", "1a", 0, 0, 0], ["I", "2d", "1/3", "2/3", 0.2667]], "relaxed_in": "r²SCAN+rVV10", "starting_structure": "a measured one from the Crystallography Open Database"}, "values": {"refractive_index_at_long_wavelengths": 2.58, "electronic_permittivity": 6.66, "refractive_index_at_589_nm": 3.01, "refractive_index_at_589_nm_by_polarisation": {"across c": 3.1, "along c": 2.82}, "birefringence_at_long_wavelengths": 0.091, "birefringence_at_589_nm": 0.275, "abbe_number": null, "onset_of_direct_absorption_at_1_per_μm_eV": 2.11, "onset_above_band_gap_eV": 0.06, "onset_of_direct_absorption_at_10_per_μm_eV": 2.64, "direct_absorption_at_589_nm_per_μm": 0.94, "efficiency_of_an_ideal_solar_cell_0.5_μm_thick_by_direct_absorption_percent": 19.7}, "measured": ["The measured band gap is 2.55 eV, a direct gap, at about 4 K, from the exciton series, taken here to be of the form with space group P-3m1 (quoted by Toulouse et al., arXiv:1408.1942, 2014).", "A measured gap includes the effects of vibrations and of spin–orbit coupling, which usually narrow it, and an optical one is lower again by the exciton's binding. Where the gap is indirect, a value that isn't said to be direct or indirect may be the lowest direct gap.", "Measured: electronic permittivity 5.9 (along c, infrared reflectivity).", "Measured: electronic permittivity 6.1 (in the basal plane, infrared reflectivity).", "Measured: electronic permittivity 5.9 (2H, along c).", "Measured: refractive index 2.7.", "Measured: refractive index 2.8 (at 589 nm, in the basal plane).", "Measured: refractive index 2.13 (at 589 nm, along c)."], "ground_state": {"method": "r²SCAN+rVV10", "program": "dft", "energy_above_hull_meV_per_atom": 0, "magnetic_order": "none"}, "notes_on_the_results": {"notes": ["Every transition is moved up by 0.31 eV, which without the coupling would make the least direct gap 2.93 eV, as in HSE06. The coupling narrows r²SCAN's least direct gap by 0.88 eV, to 1.75 eV, which the shift makes 2.05 eV. It narrows r²SCAN's band gap by 0.88 eV, and the same change turns the 2.93 eV in HSE06 into 2.05 eV.", "Some polarisation reaches 1 per μm at 2.08 eV, and at 2.44 eV all of them do, a spread of 0.36 eV. By axis, it is first reached at 2.08 eV across c and 2.44 eV along c.", "Up to 9 eV, the mean ε₂, smoothed, has peaks of 9.9 at 3.6 eV, 9.6 at 5.3 eV and 3.8 at 8.1 eV.", "Light of 589 nm lies above the direct gap, so the index there is the real part of a complex one, which we haven't tested and which can change fast with the wavelength. The mean index rises by 0.4232 from 656 to 486 nm, for an Abbe number of 4.8, which doesn't count, since the crystal absorbs at or near those wavelengths.", "Sunlight (AM1.5G) offers 13.4 mA/cm² above the band gap of 2.05 eV, of which a film 500 nm thick on a mirror, with no reflection at its front, absorbs 12.2. With only the radiative loss of a perfect absorber with that gap, a film's efficiency would be 19.7%.", "Without the coupling, by the same functional and shift, absorption would reach 1 per μm at 3.22 eV, which is 0.29 eV above its band gap of 2.93 eV; the spread between polarisations would be 0.29 eV; the index at 589 nm would be 2.66; the Abbe number would be 9.4; a film's efficiency would be 3.2%."]}, "run_times": {"this_property": ["r²SCAN single point, 2 runs (3 atoms): 5 s (100 k-points) and 8 s (384 k-points) on 4 vCPUs (AMD EPYC).", "r²SCAN single point with band energies, 2 runs (3 atoms, 100 k-points): 5 s (bands at 7 k-points) and 8 s (bands at 68 k-points) on 4 vCPUs (AMD EPYC).", "HSE06 single point with band energies (3 atoms, 100 k-points, bands at 2 k-points): 13 s on 16 vCPUs (AMD EPYC).", "r²SCAN+SOC single point with band energies (3 atoms, 100 k-points, with a search for the band edges over many further k-points): 5 s on 16 vCPUs (AMD EPYC).", "r²SCAN+SOC single point with independent-particle optics (3 atoms, 196 k-points, 24,500-point k-mesh for the optics, 44 empty bands): 9.4 min on 32 vCPUs (AMD EPYC).", "r²SCAN single point with independent-particle optics (3 atoms, 196 k-points, 24,500-point k-mesh for the optics, 22 empty bands): 99 s on 16 vCPUs (AMD EPYC).", "r²SCAN single point with independent-particle optics (3 atoms, 144 k-points, 22 empty bands): 51 s on 4 vCPUs (AMD EPYC).", "Together these used 5.6 vCPU-hours."]}}